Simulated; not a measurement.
{"material": "AuIn₂ with Bi on 4 of 14 In sites", "family": "alloyed compounds of solder joints and wire bonds", "design": {"compound": "AuIn2", "pad_additive": "none", "pad_percent": 30, "solder_additive": "Bi", "solder_percent": 30}, "formula": "Au7In10Bi4", "started_from": "a measured structure of the plain compound (Wyckoff, Crystal Structures, volume 1, 1963; Crystallography Open Database 9009001)", "space_group_of_that_start": "Fm-3m", "method": "r²SCAN, at 0 K, with the cell and atoms relaxed and without spin–orbit coupling", "check_against_measurements": {"summary": "For plain compounds the change of volume passed its check against diffraction, where differences between two missed by 1.6 percentage points (root mean square, 106 crystals), or 2.1 for those of Fe and Co (19). So did an additive's effect on it in alloys without Fe or Co, missing by 0.8 in 10 series. The heat was compared with calorimetry on 52 crystals, and on 11 additions, whose effects it missed by 3.7 kJ for each mole of atoms, against a bar of 2.5, and the energy above rivals is unchecked.", "properties": {"change of volume": {"bar": "missed, with an error in an additive's effect of 1.01 percentage points in alloys with Fe or Co, the only ones that missed, against a bar of 1 and 1.7 for predicting no change", "least_change_taken_as_resolved": "2.2 percentage points"}, "heat of reaction": {"bar": "missed, with an error in a change of 11 kJ for each mole of atoms, against a bar of 8 and 27 for predicting no change", "least_change_taken_as_resolved": "11.1 kJ/mol of atoms"}}}, "warnings": "The compound is in the lowest of the ordered structures that were tried, which isn't always the one that is known, and it may form only when hot or under pressure. Most measured compounds of Cu, Ni, Fe and Co give out more heat than is calculated, so a positive heat needn't mean that one doesn't form. The rivals are the elements and a list of binary compounds, calculated in the same way, with no solid solutions or ternary compounds. Phonons aren't tested.", "volume_change_on_forming_from_the_solid_elements_percent": -0.24, "heat_of_formation_kJ_per_mole_of_atoms": -18.81, "energy_above_its_rivals_kJ_per_mole_of_atoms": 3.35, "rivals_lowest_mixture_by_shares_of_the_atoms": {"Bi": 0.19, "Au3In2": 0.238, "AuIn2": 0.571}, "largest_move_of_an_atom_on_relaxing_angstrom": 0.21, "largest_strain_of_the_cells_shape_percent": 0.9, "passes_the_test_of_stability": true, "test_of_stability": "On relaxing, no atom moves by over 0.6 Å and the cell's shape strains by at most 12%. The crystal also lies at most 5 kJ for each mole of atoms above its rivals, or, if the compound without additives already lies above its own rivals, at most 5 kJ more than that.", "volume_cubic_angstrom_per_atom": 25.317, "density_g_per_cm3": 10.503, "structure_before_relaxing": {"cell_angstrom": [[8.2436, 0.0, 0.0], [-1.3739, 8.1283, 0.0], [-1.3739, -1.6257, 7.9641]], "symbols": ["Au", "Bi", "Bi", "Au", "In", "In", "Au", "Bi", "Bi", "Au", "In", "In", "Au", "In", "In", "Au", "In", "In", "Au", "In", "In"], "fractional_positions": [[0.71429, 0.92857, 0.85714], [0.82143, 0.89286, 0.53571], [0.03571, 0.82143, 0.89286], [0.14286, 0.78571, 0.57143], [0.25, 0.75, 0.25], [0.46429, 0.67857, 0.60714], [0.85714, 0.21429, 0.42857], [0.96429, 0.17857, 0.10714], [0.17857, 0.10714, 0.46429], [0.0, 0.5, 0.0], [0.10714, 0.46429, 0.67857], [0.32143, 0.39286, 0.03571], [0.42857, 0.35714, 0.71429], [0.53571, 0.32143, 0.39286], [0.75, 0.25, 0.75], [0.57143, 0.64286, 0.28571], [0.67857, 0.60714, 0.96429], [0.89286, 0.53571, 0.32143], [0.28571, 0.07143, 0.14286], [0.39286, 0.03571, 0.82143], [0.60714, 0.96429, 0.17857]]}, "structure_after_relaxing": {"cell_angstrom": [[8.2654, -0.0329, 0.0136], [-1.4104, 8.1629, 0.0139], [-1.3579, -1.6109, 7.8799]], "symbols": ["Au", "Bi", "Bi", "Au", "In", "In", "Au", "Bi", "Bi", "Au", "In", "In", "Au", "In", "In", "Au", "In", "In", "Au", "In", "In"], "fractional_positions": [[0.69406, 0.92276, 0.85741], [0.81294, 0.89292, 0.52849], [0.0392, 0.81607, 0.8937], [0.15669, 0.7667, 0.56528], [0.25426, 0.74455, 0.24635], [0.46603, 0.67153, 0.60613], [0.84331, 0.2333, 0.43472], [0.9608, 0.18393, 0.1063], [0.18706, 0.10708, 0.47151], [-0.0, 0.5, 0.0], [0.10959, 0.45988, 0.68067], [0.32205, 0.39262, 0.03256], [0.43873, 0.36669, 0.72295], [0.53397, 0.32847, 0.39387], [0.74574, 0.25545, 0.75365], [0.56127, 0.63331, 0.27705], [0.67795, 0.60738, 0.96744], [0.89041, 0.54012, 0.31933], [0.30594, 0.07724, 0.14259], [0.3976, 0.04054, 0.82], [0.6024, 0.95946, 0.18]]}, "additives_sites": "One ordered arrangement, the lowest that the learned potential PET-MAD found on relaxing candidates. It also gave the starting volume.", "unused_percentage": "Where the design's additive is \"none\", nothing is added, and the percentage beside it has no effect.", "run_times": ["search of arrangements with the learned potential PET-MAD (21 atoms): 68 s on 16 vCPUs (AMD EPYC).", "r²SCAN relaxation of the cell, 2 runs (21 atoms): 321 to 424 s each on 16 vCPUs (AMD EPYC).", "r²SCAN bands in the DFT code (21 atoms): 66 s on 16 vCPUs (AMD EPYC)."]}